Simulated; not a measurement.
{"formula": "NaOCN", "space_group": "R3m", "property": "dielectric response", "method": {"name": "r²SCAN perturbation theory, at 0 K", "program": "dft", "known_error": "In our tests against measurements, in r²SCAN, electronic permittivities of main-group and closed-shell compounds were typically 4% too high (65 crystals), and static ones under 20 were 4% off (85, mostly measured at room temperature)."}, "notes": ["The indices and the reflectance, at normal incidence, hold well below the gap and above the vibrations, and the polarisability is by Clausius and Mossotti's relation. A single permittivity is a mean over directions, and the single index and the reflectance follow from the mean electronic permittivity. The principal indices are listed lowest first, and the birefringence is their spread.", "Tensors have x along a and y in the plane of a and b, and a Born tensor is that of the atom at its site's listed position, with a row for each direction of the field.", "The listed frequencies are harmonic, at Γ and transverse, with each degenerate set given once. Stability away from Γ wasn't calculated.", "The remaining notes are on the crystal's structure and ground state.", "A real form can lie above another if it is made at high pressure or temperature. DFT can also misrank two forms, as r²SCAN puts rutile above anatase, and hcp Co above bcc.", "The gap in r²SCAN is typically 20 to 30% too narrow, by our tests."], "caution": "Some of these results are doubtful; see the notes after them.", "values": {"static_permittivity": 4.06, "electronic_permittivity": 2.14, "ionic_permittivity": 1.93, "refractive_index": 1.46, "principal_refractive_indices": [1.377, 1.377, 1.621], "birefringence": 0.244, "reflectance_below_the_gap": 0.035, "electronic_polarisability_Å3_per_formula_unit": 3.66, "static_permittivity_tensor": [[3.49, 0, 0], [0, 3.49, 0], [0, 0, 5.21]], "electronic_permittivity_tensor": [[1.9, 0, 0], [0, 1.9, 0], [0, 0, 2.63]], "born_charges_e": [{"site": "Na", "mean": 1.14, "tensor": [[1.03, 0, 0], [0, 1.03, 0], [0, 0, 1.35]]}, {"site": "C", "mean": 0.99, "tensor": [[0.17, 0, 0], [0, 0.17, 0], [0, 0, 2.61]]}, {"site": "O", "mean": -1.07, "tensor": [[-0.46, 0, 0], [0, -0.46, 0], [0, 0, -2.3]]}, {"site": "N", "mean": -1.05, "tensor": [[-0.75, 0, 0], [0, -0.75, 0], [0, 0, -1.66]]}], "infrared_active_frequencies_cm-1": [123, 212, 227, 630, 1287, 2270], "permittivity_that_each_adds": [0.1, 0.92, 0.79, 0.04, 0.01, 0.06], "other_optical_frequencies_cm-1": [], "highest_polar_longitudinal_frequency_cm-1": 2342}, "measured": ["The measured refractive index is 1.629, for light polarised along c, by grain immersion in white light, on a powder (Swanson et al., NBS Monograph 25, Section 2, 1963).", "The measured refractive index is 1.39, for light polarised in the basal plane, by grain immersion in white light, on a powder (Swanson et al., NBS Monograph 25, Section 2, 1963).", "An index that is measured with visible or near-infrared light lies above its long-wavelength limit, and the more so the nearer the light is to the gap.", "Measured: refractive index 1.627 (F5_1 type, at 589 nm, along c).", "Measured: refractive index 1.389 (F5_1 type, at 589 nm, in the basal plane)."], "structure": {"cell": {"a": 3.581, "c": 15.058}, "sites": [["Na", "3a", 0, 0, 0], ["C", "3a", 0, 0, 0.4961], ["O", "3a", 0, 0, 0.577], ["N", "3a", 0, 0, 0.4176]], "relaxed_in": "r²SCAN", "starting_structure": "a calculated one from the Materials Project"}, "ground_state": {"method": "r²SCAN", "program": "dft", "energy_above_hull_meV_per_atom": 79, "magnetic_order": "none"}, "notes_on_the_results": {"notes": ["Of the 1.93 that the ions add to the mean permittivity, 0.92 comes from the vibration at 212 cm⁻¹ (kinetic energy 54% Na, 35% N and 11% C) and 0.79 from that at 227 cm⁻¹ (65% Na, 15% O and 11% N). The lowest vibration that adds 0.1 or more is at 123 cm⁻¹ (62% O, 27% N and 11% Na), and adds 0.10. The polar vibrations' mean frequency, weighted by what each adds and taken over inverse squares, is 212 cm⁻¹.", "The lowest optical vibration's kinetic energy is 62% O, 27% N and 11% Na, and the highest one's 70% C and 23% N.", "In this method a strain lowers the structure's energy, so it is mechanically unstable, and these values are for it undistorted.", "The remaining notes are on the crystal's structure and ground state.", "The crystal lies 79 meV per atom above another structure of this formula, one from our own calculations in space group R-3c."]}, "run_times": {"this_property": ["r²SCAN DFPT Γ-point phonons, permittivity and Born charges with their ground state (4 atoms, 196 k-points, further k-points of its own for the field's response): 15 s on 4 vCPUs (Intel Xeon 6975P-C)."]}}